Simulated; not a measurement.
{"formula": "Cu2MgO4", "space_group": "I4_1/amd", "property": "refractive index and optical absorption", "method": {"name": "r²SCAN by independent particles, moved to HSE06's gap, without excitons, local fields, phonons or spin–orbit coupling", "program": "dft"}, "notes": ["The onsets share the error of HSE06's gap. In our one test on a compound with trivalent Cu, Ag or Au, the mixed-valent AgO, HSE06's gap was a few tenths of an eV narrower than the measured one, though it often overstates other metals' gaps between d levels.", "Coordinates of k are in the reciprocal axes of the conventional cell.", "The remaining notes are on the crystal's structure and ground state.", "In our tests on oxides and fluorides of Cu or Ag that is beyond divalent, the gap in r²SCAN was typically 45 to 65% narrower than HSE06's, which may itself be too wide."], "caution": "Some of these results are doubtful; see the notes after them.", "values": {"refractive_index_at_long_wavelengths": 2.23, "electronic_permittivity": 4.96, "refractive_index_at_589_nm": 2.39, "refractive_index_at_589_nm_by_polarisation": {"across c": 2.63, "along c": 1.82}, "birefringence_at_long_wavelengths": 0.703, "birefringence_at_589_nm": 0.814, "abbe_number": null, "onset_of_direct_absorption_at_1_per_μm_eV": 2.77, "onset_above_band_gap_eV": 0.3, "onset_of_direct_absorption_at_10_per_μm_eV": 3.13, "direct_absorption_at_589_nm_per_μm": 0, "efficiency_of_an_ideal_solar_cell_0.5_μm_thick_by_direct_absorption_percent": 6.8}, "structure": {"origin_choice": 2, "cell": {"a": 5.409, "c": 10.755}, "sites": [["Cu", "8c", 0, 0, 0], ["Mg", "4b", 0, 0.25, 0.375], ["O", "16h", 0, 0.0241, 0.7466]], "relaxed_in": "r²SCAN", "starting_structure": "a calculated one from the Materials Project"}, "ground_state": {"method": "r²SCAN", "program": "dft", "energy_above_hull_meV_per_atom": 46, "magnetic_order": "none"}, "notes_on_the_results": {"notes": ["The shift to HSE06's gap, of 1.65 eV, is probably set by d or f levels. It would then be false for the other transitions, and this spectrum far from the real one.", "Every transition is moved up by 1.65 eV, which makes the least direct gap 2.73 eV, as in HSE06. The band gap in HSE06 is 2.47 eV, and without phonons nothing is absorbed between the two.", "The transition across r²SCAN's least direct gap, at a point near k = (0.43, 0.43, 0.49), is forbidden or nearly so: its Kane energy 2|p|²/m is under 0.01 eV. The first transition at that point whose mean Kane energy is 1 eV or more lies 2.08 eV higher.", "The polarisations' onsets lie close together: their spread, from where one reaches 1 per μm to where all do, is 0.05 eV.", "Up to 10 eV, the mean ε₂, smoothed, has peaks of 2.5 at 3.3 eV, 11 at 4.9 eV, 3.6 at 6.5 eV and 2.1 at 8.3 eV.", "The mean index rises by 0.1813 from 656 to 486 nm, for an Abbe number of 7.7, which doesn't count, since the crystal absorbs at or near those wavelengths.", "Sunlight (AM1.5G) offers 6.6 mA/cm² above the band gap of 2.47 eV, of which a film 500 nm thick on a mirror, with no reflection at its front, absorbs 3.4 by direct transitions. With only the radiative loss of a perfect absorber with that gap, a film's efficiency would be 6.8%. That is as uncertain as the absorption near the edge.", "The shift exceeds the gap that it corrects, so the strength of the absorption near the edge is uncertain.", "If this gap lies between the filled and the empty d levels of Cu, HSE06 may overstate it, since in pyrite it sets such levels over 1 eV farther apart than GW does (Zhang and Jiang, 2021, Front. Chem. 9, 747972). The onsets would then be too high, and the index too low.", "In hindsight, the test on AgO probably shows no error of HSE06's.", "The remaining notes are on the crystal's structure and ground state.", "Another structure of this formula, one from the Materials Project in space group I4_1/a, lies 35 meV per atom below the crystal."], "on_the_method": {"known_error": "In our test on pyrite, in which so large a shift was set by d levels, this method put the edge of absorption over 1 eV too high."}}, "run_times": {"this_property": ["HSE06 single point with band energies (14 atoms, 5×5×5 k-mesh, bands at 6 k-points): 31 s on 16 vCPUs (AMD EPYC).", "r²SCAN single point with independent-particle optics, 2 runs (14 atoms, 200 k-points): 12 s (1 k-point for the optics, 18 empty bands) and 4.1 min (37 empty bands) on 4 vCPUs (AMD EPYC).", "Together these used 25 vCPU-minutes."]}}